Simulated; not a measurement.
{"formula": "Mg2NiPd", "space_group": "P4/mmm", "property": "plasma frequency and Fermi velocity", "method": {"name": "r²SCAN", "program": "The DFT code and BoltzTraP2 26.3.1", "known_error": "In our tests on 28 metals, its plasma frequencies missed the measured ones by 13% in the median and were mostly too high, most of all in the magnets Fe and FeSn, at 1.7 and 2.6 times the measured."}, "notes": ["BoltzTraP2 interpolated the bands from 2016 irreducible k-points. The sums over the Fermi surface are at 300 K, without spin–orbit coupling. The plasma frequency is Drude's, unscreened. All electrons are taken to have one mean free path λ, which isn't calculated. Correlations that make electrons heavier are left out."], "structure": {"cell": {"a": 4.222, "c": 3.308}, "sites": [["Mg", "2e", 0, 0.5, 0.5], ["Ni", "1a", 0, 0, 0], ["Pd", "1c", 0.5, 0.5, 0]], "relaxed_in": "r²SCAN", "starting_structure": "a calculated one from the Alexandria database"}, "values": {"plasma_frequency_eV": 5.99, "rms_fermi_velocity_1e5_m_per_s": 8.56, "resistivity_times_mean_free_path_1e-16_ohm_m2": 12.6, "lowest_plasma_frequency_eV": 5.34, "highest_plasma_frequency_eV": 7.12, "resistivity_times_mean_free_path_along_best_axis_1e-16_ohm_m2": 8.95, "resistivity_times_mean_free_path_along_worst_axis_1e-16_ohm_m2": 15.9}, "ground_state": {"method": "r²SCAN", "program": "dft", "energy_above_hull_meV_per_atom": 52, "magnetic_order": "none"}, "notes_on_the_results": {"notes": ["The plasma frequency is 5.34 eV in the ab plane and 7.12 along c, with a root mean square of 5.99. On their own k-mesh, these sums have 0.28 states per eV and atom at the Fermi level.", "The resistivity times λ is 15.9 × 10⁻¹⁶ Ω m² in the ab plane and 8.95 along c, with a harmonic mean of 12.6."]}, "run_times": {"this_property": ["r²SCAN single point with band energies, 6 runs (4 atoms, 768 k-points): from 7 s (bands at 125 k-points) to 13 s (bands at 774 k-points) on 4 vCPUs (AMD EPYC), summing to 61 s.", "r²SCAN single point with band energies (4 atoms, 768 k-points, bands at 2,016 k-points): 10 s on 16 vCPUs (AMD EPYC).", "BoltzTraP2, band interpolation and Boltzmann transport, 4 runs (4 atoms, 3 bands): from 6 s (125 irreducible k-points) to 35 s (2,016 irreducible k-points) on 4 vCPUs (AMD EPYC), summing to 59 s.", "Together these used 11 vCPU-minutes."]}}